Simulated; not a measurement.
{"formula": "Ni2GeSe3", "space_group": "P-3m1", "property": "relaxed structure and formation energy", "method": {"name": "r²SCAN+rVV10", "program": "dft", "known_error": "On layered crystals in our tests, it missed measured formation enthalpies by 0.08 eV per atom and volumes by 1.9% on average. Its competing phases and elements may have used any of our builds. Put on one zero, their energies agreed within 0.13 meV per atom in nine of ten, but about one magnetic run in fifty ended in another state."}, "notes": ["A learned potential took the relaxation's first steps, and DFT finished it. No distortion of lower symmetry was looked for, except any that an order of spins or orbitals brings, so the crystal may be unstable against one.", "The hull is built from a list of measured and predicted phases of these elements, in the same method. Most of those were relaxed by a learned potential and then loosely by DFT, which in a few left the potential's cell as it was.", "In our tests the cohesive energies of 22 transition metals missed by 0.4 eV per atom on average, and a compound carries its elements' errors in proportion.", "The states at the Fermi level are averaged over about 0.1 eV.", "A label such as Ni1 counts that element's sites, in the structure's order.", "The formation energy is relative to ferromagnetic fcc Ni, diamond Ge and trigonal Se.", "Our list of phases has no other structure of this formula, so none was compared.", "Without a U, r²SCAN+rVV10 can turn an insulating sulfide or selenide with moments into a metal, as r²SCAN did GaV₄S₈ in our tests, though most such metals had no gap in HSE06 either.", "r²SCAN+rVV10 can give a metal moments that are too large, or that the real one lacks, and can choose the wrong order."], "caution": "Some of these results are doubtful; see the notes after them.", "structure": {"cell": {"a": 7.07, "c": 4.847}, "sites": [["Ni", "1a", 0, 0, 0], ["Ni", "3e", 0.5, 0, 0], ["Ge", "2d", "1/3", "2/3", 0.3192], ["Se", "6i", 0.1752, 0.8248, 0.7483]], "relaxed_in": "r²SCAN+rVV10", "before_relaxation": {"source": "a calculated one from the Alexandria database", "space_group": "P-3m1", "cell": {"a": 7.124, "c": 4.931}, "sites": [["Ni", "1a", 0, 0, 0], ["Ni", "3e", 0.5, 0, 0], ["Ge", "2d", "1/3", "2/3", 0.3013], ["Se", "6i", 0.1728, 0.8272, 0.7531]]}}, "values": {"formation_energy_eV_per_atom": -0.27, "energy_above_hull_meV_per_atom": 86, "cohesive_energy_eV_per_atom": 3.93, "band_gap_eV": 0.0, "states_at_fermi_level_per_eV_per_atom": 0.33, "unenhanced_sommerfeld_coefficient_mJ_per_K2_per_mol_of_atoms": 0.78, "density_g_per_cm3": 6.76, "volume_Å3_per_atom": 17.48, "magnetic_order": "antiferromagnetic", "kind_of_order_is_decided_in_this_method": true, "net_moment_μB_per_formula_unit": 0.0, "dimensions_of_bonding": 3, "is_polar": false, "nearest_neighbours_Å": {"Ni–Se": 2.33, "Ni–Ge": 2.56}, "neighbours": {"Ni1": "6 Se at 2.47 Å [NiSe₆ octahedron, angles 82 to 98°]", "Ni2": "4 Se at 2.33 Å and 2 Ge at 2.56 Å", "Ge": "3 Ni at 2.56 Å and 3 Se at 2.84 Å [3 more Se at 3.38 Å]", "Se": "3 Ni (2 at 2.33 and 1 at 2.47 Å) and 1 Ge at 2.84 Å"}, "shortest_distances_of_other_pairs_Å": {"Ni–Ni": 3.54}, "lowest_mixture_of_other_formulas": [{"formula": "Ni3Se4", "space_group": "Fd-3m", "share_of_atoms": 0.5, "formation_energy_eV_per_atom": -0.378, "structure_is_from": "the Materials Project"}, {"formula": "NiGeSe", "space_group": "P2_1/c", "share_of_atoms": 0.357, "formation_energy_eV_per_atom": -0.347, "structure_is_from": "OQMD"}, {"formula": "GeSe2", "space_group": "I-42d", "share_of_atoms": 0.143, "formation_energy_eV_per_atom": -0.301, "structure_is_from": "the Materials Project"}], "energy_above_that_mixture_meV_per_atom": 86}, "notes_on_the_results": {"notes": ["Through its 6 Se, Ni1 shares edges with 6 Ni, and corners with 6 Ge. Through its 4 Se, Ni2 shares edges with 2 Ni and 2 Ge, and corners with 4 Ni (Ni–Se–Ni 98°). Through its 3 Se, Ge shares edges with 3 Ni, and corners with 3 Ni.", "A non-collinear magnetic order, of which none was calculated, is likely to be lower."]}, "run_times": {"relaxation_and_ground_state": ["The learned potential PET-OMat, first guess at the structure, which DFT may not use (12 atoms): 16 s on 4 vCPUs (Intel Xeon).", "r²SCAN+rVV10 single point, 3 runs (12 atoms): from 15 s (60 k-points, spin-polarised) to 20 s (96 k-points, spin-polarised, light settings) on 4 vCPUs (Intel Xeon), summing to 50 s.", "r²SCAN+rVV10 single point, 18 runs (spin-polarised): from 9 s (24 atoms, 144 k-points, light settings) to 2.5 min (24 atoms, 240 k-points) on 16 vCPUs, summing to 8.5 min.", "r²SCAN+rVV10 relaxation, 2 runs (spin-polarised): 31 s (12 atoms, 243 k-points, 8 steps) and 77 s (24 atoms, 240 k-points, 5 steps) on 16 vCPUs.", "r²SCAN+rVV10 single point with band energies (24 atoms, 240 k-points, bands at 148 k-points, spin-polarised): 3.4 min on 16 vCPUs (Intel Xeon).", "Together these used 3.7 vCPU-hours."]}}